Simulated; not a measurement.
{"formula": "Ta3SBr4Cl3", "space_group": "P3m1", "property": "spin–orbit splittings at the band edges", "method": {"name": "r²SCAN with spin–orbit coupling", "program": "dft", "known_error": "In our tests on 11 semiconductors with no atom heavier than tellurium, r²SCAN's split-off energies were typically 5% under the measured ones (in Carrier and Wei, arXiv:cond-mat/0403409), while its gaps are usually too narrow, and its spin splittings have had only one test against measurement (Sakano et al., arXiv:1205.3005)."}, "notes": ["The bands, and so the gap, were made self-consistent with spin–orbit coupling, with no atom moved.", "Coordinates of k are in the reciprocal axes of the conventional cell.", "The remaining notes are on the crystal's structure and ground state.", "The gap of a halide in r²SCAN+rVV10 is typically 25 to 35% too narrow, by our tests."], "values": {"r²SCAN_gap_without_the_coupling_eV": 1.1, "r²SCAN_gap_with_the_coupling_eV": 1.1, "valence_top_at": "near k = (0.42, 0, 0.08)", "conduction_bottom_at": "near k = (0.46, 0, 0)", "valence_spin_splitting_meV": 17, "valence_spin_splitting_coefficient_α_eV_Å": 0.08, "conduction_spin_splitting_meV": 8, "conduction_spin_splitting_coefficient_α_eV_Å": 0.1}, "structure": {"cell": {"a": 6.987, "c": 6.19}, "sites": [["Ta", "3d", 0.1341, 0.8659, 0], ["S", "1a", 0, 0, 0.2833], ["Br", "1b", "1/3", "2/3", 0.7678], ["Br", "3d", 0.5024, 0.4976, 0.2316], ["Cl", "3d", 0.8345, 0.1655, 0.7485]], "relaxed_in": "r²SCAN+rVV10", "starting_structure": "a calculated one, made by putting other elements into a structure from the Materials Project or the Crystallography Open Database and relaxing it with the learned potential PET-OMat"}, "ground_state": {"method": "r²SCAN+rVV10", "program": "dft", "energy_above_hull_meV_per_atom": 0, "magnetic_order": "none"}, "notes_on_the_results": {"notes": ["Without the coupling, neither edge is a threefold level that lies clear of the other bands, so no split-off energy is given.", "Spins at the valence edge: the band's two branches lie 17 meV apart. The edge lies 0.121 Å⁻¹ from M, where time reversal makes them meet, and 3.2 meV higher than the band there. Near M they part by 2αk, with a linear coefficient α of 0.08 eV Å roughly across [2 1 3] and next to nothing along it. The spins turn the opposite way to k as k goes round the point, in Dresselhaus's pattern. Their component along any one axis makes up at most 52% of their squared length, with each direction of k weighted by its splitting squared. The points that are equivalent to it, or nearly, have other axes, and over them all the share is 49%. Rashba's pattern makes up 12% of the spins' squared length, with the same weights.", "Spins at the conduction edge: the band's two branches lie 8.4 meV apart. The edge lies 0.043 Å⁻¹ from M, where time reversal makes them meet, and 2.2 meV lower than the band there. Near M they part by 2αk, with a linear coefficient α of 0.10 eV Å roughly along [2 1 1], under 0.05 along [0 1 0], and next to nothing at right angles to both. The spins circle round the point at right angles to k, in Rashba's pattern. Their component along any one axis makes up at most 82% of their squared length, with each direction of k weighted by its splitting squared. The points that are equivalent to it, or nearly, have other axes, and over them all the share is 48%. Rashba's pattern makes up 88% of the spins' squared length, with the same weights."]}, "run_times": {"this_property": ["r²SCAN single point, 2 runs (11 atoms): 8 s (48 k-points) and 17 s (162 k-points) on 4 vCPUs (Intel Xeon).", "r²SCAN single point with band energies, 3 runs (11 atoms, 48 k-points): from 20 s (bands at 19 k-points) to 32 s (bands at 49 k-points) on 4 vCPUs (Intel Xeon), summing to 84 s.", "r²SCAN+SOC single point with band energies (11 atoms, 48 k-points, with a search for the band edges over many further k-points): 42 s on 16 vCPUs (Intel Xeon).", "Together these used 18 vCPU-minutes."]}}